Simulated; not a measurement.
{"conductor": "NiAl (CsCl type)", "boundary": "Σ5 (310)[001] symmetric tilt boundary", "disorientation_deg": 36.9, "guest": "Ti in place of Ni", "series": ["The resistance that guests add to the Σ5 (310)[001] symmetric tilt boundary of NiAl (CsCl type)", "The resistance that Ti adds to conductors' grain boundaries"], "method": "Landauer transmission at zero bias between two semi-infinite perfect crystals, from plane-wave PAW DFT in our DFT code, in r²SCAN, PBEsol and LAK (the meta-GGA of Lebeda, Aschebrock and Kümmel), all on one structure. The junction's potential comes from a slab of 110 atoms, with about 15 Å or more of each crystal, k-points that span 38 Å or more, a Gaussian smearing of 0.1 eV and no search for lower electronic states. Each crystal's potential comes from a bulk run of its own. The plane waves fade out smoothly around 480 eV in r²SCAN, 360 eV in PBEsol and 570 eV in LAK. The conductance per area, G, is averaged over the electrons' energies at 300 K, with the atoms at rest, and is summed over 844 inequivalent k-points in r²SCAN, which the program refined. With G₁ and G₂ the perfect crystals' ballistic conductances, the specific resistance is 1/G − (1/G₁ + 1/G₂)/2, a formula that takes the arriving electrons' directions to be randomised. 1 fΩ m² is 10⁻¹⁵ Ω m². Those sizes and methods are of the cell with 3.86 guests per nm². The clean boundary has the same cutoffs, in its own repeat.", "structure_found_by": "The clean boundary is flat, ordered and at 0 K. 664 trials on interatomic potentials, ranked by the learned potential PET-MAD, proposed its forms, at the crystal's own composition. r²SCAN relaxed the best in a periodic bicrystal, whose boundaries are about 13 Å apart, and this is the lowest that ended soundly, or the simplest that ties with it. It was then set between two perfect crystals at r²SCAN's lattice, which were held at the offset of that bicrystal's grains, and r²SCAN relaxed the 19 Å between them again, in a slab with about 7 Å or more of each. At 1.29 guests per nm², a learned potential proposed the guest's sites, r²SCAN relaxed 4 of them, and the lowest sound one was taken. Each denser cell starts from that site in a smaller repeat, with no new search, so it needn't be the lowest form at its coverage, and whether it would form wasn't calculated. Every cell was relaxed as a bicrystal with guests at one of its two boundaries, whose grains could part and slide, and then between perfect crystals as the clean one was. The guests are an ordered array, and not a random one. Their moments are all parallel, and a cell that lost them in its first relaxation goes on without spin. Each spin's own resistance is what it would have alone, so those two don't combine into the total.", "tests": "On 15 ordered grain boundaries in 11 conductors, 25 Å of each crystal in the slab changed the resistance by at most 0.5%. Relaxing a region about 10 Å thicker around each of those boundaries changed its resistance by at most 2%. As a second code, SIESTA with TBtrans repeated 200 of our smaller ordered boundaries in PBEsol, on the same structures and by the same formula. Of those, 95 had a guest, and 183 were drawn at random. It gave no result on 2 more. Our DFT code's whole resistance differed from SIESTA's by a median 1.3%, and by at most 20%. In seven null tests, in which the guest was the host's own atom in a shaken supercell, the resistance came within 1.5% of the clean boundary's, and our margin for a real change is twice that. Without the refined run, what the guests add in the main method moved by a median 0.2% of the clean boundary's resistance, and by at most 3%, in 51 cells of 19 cases. A null test at copper's coherent twin was then 3.6% off, so without that run the margin is 7% at a boundary that reflects under a tenth.", "lab_check": "We found no usable measurement of what a known amount of an impurity adds to a boundary's resistance. On elemental metals' clean boundaries this method missed its lab check, as in earlier studies, since real polycrystals resisted up to several times as much.", "the_dilute_site": {"about": "In r²SCAN, PBEsol and RPBE, on r²SCAN's structures, scaled to each method's lattice, at a fixed length and at 0 K. A negative energy favours the boundary over the guest's lowest such site in the bulk. In 20 tests, twice the area moved such an energy by about 0.04 eV on average (3 to 6% of the mean size), and by 0.2 eV at most. The lab check above isn't of these energies.", "sort": "in place of Ni", "distance_from_the_boundary's_plane_A": 0.0, "segregation_energy_eV": {"r²SCAN": -1.66, "PBEsol": -1.54, "RPBE": -1.42}}, "by_coverage": [{"guests_per_nm2": 1.29, "guests'_spacing_along_their_rows_and_between_those_A": [8.6, 9.0], "doubts": ["What a magnetic guest adds has differed up to tenfold between our functionals, and the main one needn't be the best. Outside MoSi2, our only test of such guests is that leaving out the refined run moved six by about 1% of the clean boundary's resistance, or less.", "Some of these results are doubtful; see the notes after them."], "results": {"r²SCAN": {"specific_resistance_fOhm_m2": 0.921, "conductance_per_fOhm_m2": 0.5206, "perfect_crystal's_ballistic_conductance_per_fOhm_m2": 1.0, "percent_of_channels_reflected": 48.0, "specific_resistance_by_spin_fOhm_m2": {"up": 1.91, "down": 1.78}, "program's_estimate_of_the_k_sum's_error_in_the_conductance_percent": 1.0}, "PBEsol": {"specific_resistance_fOhm_m2": 0.961, "conductance_per_fOhm_m2": 0.5116, "perfect_crystal's_ballistic_conductance_per_fOhm_m2": 1.01, "percent_of_channels_reflected": 49.2, "specific_resistance_by_spin_fOhm_m2": {"up": 1.92, "down": 1.92}, "program's_estimate_of_the_k_sum's_error_in_the_conductance_percent": 1.0}, "LDA": {"specific_resistance_fOhm_m2": 0.95, "conductance_per_fOhm_m2": 0.5149, "perfect_crystal's_ballistic_conductance_per_fOhm_m2": 1.01, "percent_of_channels_reflected": 48.9, "specific_resistance_by_spin_fOhm_m2": {"up": 1.9, "down": 1.9}, "program's_estimate_of_the_k_sum's_error_in_the_conductance_percent": 1.0}}, "clean_boundary's_specific_resistance_fOhm_m2": {"r²SCAN": 0.575, "PBEsol": 0.556, "LDA": 0.549}, "added_resistance_fOhm_m2": {"r²SCAN": 0.347, "PBEsol": 0.405, "LDA": 0.401}, "added_as_percent_of_the_clean": {"r²SCAN": 60, "PBEsol": 73, "LDA": 73}, "in_r²SCAN": {"guest's_neighbours_within_1.25_times_its_shortest_bonds_A": {"Ni": [2.65, 2.65, 2.9, 2.9, 3.22, 3.22], "Al": [2.65, 2.65, 2.65, 2.65, 2.86, 2.86, 2.86, 2.86]}, "widening_over_the_clean_boundary_A": 0.11, "grains'_slide_from_the_start_A": 0.0, "largest_change_in_a_distance_under_3.5_A_from_the_start_A": 0.02, "guest's_Bader_charge_e": "left out, as the program doubted its basins"}, "guest's_moment_muB": {"r²SCAN": 0.55, "PBEsol": 0.0, "LDA": 0.0}, "notes_on_the_results": {"doubts": ["The methods' moments on the guest differ by over half."]}}, {"guests_per_nm2": 3.86, "guests'_spacing_along_their_rows_and_between_those_A": [2.9, 9.0], "doubts": ["Some of these results are doubtful; see the notes after them."], "results": {"r²SCAN": {"specific_resistance_fOhm_m2": 1.11, "conductance_per_fOhm_m2": 0.4737, "perfect_crystal's_ballistic_conductance_per_fOhm_m2": 1.0, "percent_of_channels_reflected": 52.7, "program's_estimate_of_the_k_sum's_error_in_the_conductance_percent": 0.7}, "PBEsol": {"specific_resistance_fOhm_m2": 1.1, "conductance_per_fOhm_m2": 0.4772, "perfect_crystal's_ballistic_conductance_per_fOhm_m2": 1.01, "percent_of_channels_reflected": 52.6, "program's_estimate_of_the_k_sum's_error_in_the_conductance_percent": 0.7}, "LAK": {"specific_resistance_fOhm_m2": 1.15, "conductance_per_fOhm_m2": 0.465, "perfect_crystal's_ballistic_conductance_per_fOhm_m2": 0.998, "percent_of_channels_reflected": 53.4, "program's_estimate_of_the_k_sum's_error_in_the_conductance_percent": 0.7}}, "clean_boundary's_specific_resistance_fOhm_m2": {"r²SCAN": 0.575, "PBEsol": 0.556, "LAK": 0.595}, "added_resistance_fOhm_m2": {"r²SCAN": 0.538, "PBEsol": 0.546, "LAK": 0.554}, "added_as_percent_of_the_clean": {"r²SCAN": 94, "PBEsol": 98, "LAK": 93}, "agreement": "All 3 methods with a value have it raise the resistance, by 93% to 98%.", "in_r²SCAN": {"guest's_neighbours_within_1.25_times_its_shortest_bonds_A": {"Ni": [2.65, 2.65], "Al": [2.74, 2.74, 2.74, 2.74, 2.86, 2.86, 2.86, 2.86], "Ti": [2.86, 2.86]}, "widening_over_the_clean_boundary_A": 0.28, "grains'_slide_from_the_start_A": 0.01, "largest_change_in_a_distance_under_3.5_A_from_the_start_A": 0.22, "guest's_Bader_charge_e": "left out, as the program doubted its basins"}, "notes_on_the_results": {"doubts": ["In r²SCAN and PBEsol and LAK this cell or the clean one lacks the second, refined self-consistent run, so their difference is less sure."]}}], "the_boundary": {"about": "In r²SCAN, for the clean boundary in the periodic bicrystal. A bond joins unlike atoms within 3.1 Å. An atom is disturbed if its neighbours lie, as a root mean square, over a tenth of the shortest bond from their places in either grain.", "lattice_constants_A": [2.864, 2.864, 2.864], "energy_J_m2": 1.22, "excess_volume_A3_per_A2": 0.39, "repeat's_area_A2": 25.9, "the_boundary's_plane_is": "a mirror", "disturbed_atoms_per_nm2": 38.6, "net_bonds_missing_per_nm2": 15.4, "shortest_distances_A": {"bicrystal": {"Al–Al": 2.55, "Al–Ni": 2.41, "Ni–Ni": 2.36}, "bulk": {"Al–Al": 2.86, "Al–Ni": 2.48, "Ni–Ni": 2.86}}}, "structure_at_3.86_guests_per_nm2": {"guest's_place_among_the_atoms_between_counted_from_0": 21, "repeat_in_the_plane_A": [[2.8638, 0.0, 0.0], [0.0, 9.056, 0.0]], "lower_crystal": {"fills_the_heights_below_A": 3.367, "vectors_A": [[2.8638, 0.0, 0.0], [0.0, 9.056, 0.0], [0.0, -2.7168, 0.9056]], "atoms_A": [["Ni", 0.001, 5.428, 4.725], ["Al", 1.433, 4.522, 6.536]]}, "atoms_between_A": [["Al", 1.433, 3.621, 3.817], ["Ni", 0.001, 8.138, 3.819], ["Al", 1.433, 0.902, 4.717], ["Ni", 0.001, 5.424, 4.731], ["Al", 1.433, 7.231, 5.647], ["Ni", 0.001, 2.721, 5.616], ["Ni", 0.001, 0.005, 6.516], ["Al", 1.433, 4.524, 6.553], ["Al", 1.433, 1.827, 7.422], ["Ni", 0.001, 6.322, 7.488], ["Al", 1.433, 8.165, 8.327], ["Ni", 0.002, 3.618, 8.385], ["Ni", 0.002, 0.97, 9.221], ["Al", 1.433, 5.395, 9.305], ["Ni", 0.002, 7.23, 10.129], ["Al", 1.434, 2.73, 10.219], ["Al", 1.434, 0.024, 10.953], ["Ni", 0.002, 4.467, 11.209], ["Al", 1.434, 6.383, 11.907], ["Ni", 0.002, 1.783, 11.985], ["Al", 1.434, 3.583, 13.212], ["Ti", 0.002, 8.485, 13.212], ["Ni", 0.002, 1.783, 14.438], ["Al", 1.434, 6.383, 14.515], ["Ni", 0.001, 4.467, 15.214], ["Al", 1.433, 0.024, 15.47], ["Al", 1.433, 2.73, 16.204], ["Ni", 0.001, 7.23, 16.294], ["Al", 1.433, 5.394, 17.118], ["Ni", 0.001, 0.97, 17.202], ["Ni", 0.001, 3.618, 18.038], ["Al", 1.433, 8.164, 18.096], ["Ni", 0.001, 6.321, 18.935], ["Al", 1.433, 1.826, 19.001], ["Al", 1.433, 4.524, 19.87], ["Ni", 0.001, 0.005, 19.907], ["Al", 1.432, 7.23, 20.776], ["Ni", 0.001, 2.72, 20.807], ["Al", 1.432, 0.901, 21.706], ["Ni", 0.0, 5.423, 21.693], ["Al", 1.432, 3.619, 22.606], ["Ni", 0.0, 8.137, 22.604]], "upper_crystal": {"fills_the_heights_above_A": 23.057, "vectors_A": [[-2.8638, 0.0, 0.0], [0.0, -9.056, 0.0], [0.0, 2.7168, 0.9056]], "atoms_A": [["Ni", 2.864, 3.616, 18.076], ["Al", 1.432, 4.521, 19.887]]}}, "run_times": ["r²SCAN relaxation between two leads, in our DFT code (74 atoms): 13 s on one H200.", "r²SCAN relaxation of a bicrystal and its third vector, in our DFT code, 2 runs (56 to 168 atoms): 142 to 769 s each on 32 vCPUs (AMD EPYC 9755, Intel Xeon).", "r²SCAN relaxation of a bicrystal and its third vector, in our DFT code (168 atoms): 9 s on one H200.", "r²SCAN relaxation between two leads, in our DFT code, 2 runs (74 to 210 atoms): 102 to 2,551 s each on 32 vCPUs (AMD EPYC 9755, Intel Xeon).", "r²SCAN transmission in our DFT code (318 atoms): 843 s on one H100.", "PBEsol transmission in our DFT code (318 atoms): 618 s on one H100.", "LDA transmission in our DFT code, 2 runs (110 to 318 atoms): 40 to 1,048 s each on one H100.", "r²SCAN transmission in our DFT code, 2 runs (110 atoms): 701 to 1,617 s each on 32 vCPUs (AMD EPYC 9755, Intel Xeon).", "PBEsol transmission in our DFT code, 2 runs (110 atoms): 634 to 991 s each on 32 vCPUs (AMD EPYC, Intel Xeon).", "r²SCAN relaxation of a bicrystal and its third vector, in our DFT code (56 atoms): 21 s on 16 vCPUs (AMD EPYC).", "LAK transmission in our DFT code, 2 runs (110 atoms): 536 to 1,649 s each on 32 vCPUs (AMD EPYC, Intel Xeon)."]}